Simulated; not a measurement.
{"formula": "La2Y2CBi2", "space_group": "I4/mmm", "property": "relaxed structure and formation energy", "method": {"name": "r²SCAN+rVV10", "program": "our DFT code", "known_error": "On compounds with a large volume per atom in our tests, it missed measured formation enthalpies by 0.06 eV per atom and volumes by 1.7% on average. Its competing phases and elements may have used any of our builds. Put on one zero, their energies agreed within 0.13 meV per atom in nine of ten, but about one magnetic run in fifty ended in another state."}, "notes": ["A learned potential took the relaxation's first steps, and DFT finished it. No distortion of lower symmetry was looked for, except any that an order of spins or orbitals brings, so the crystal may be unstable against one.", "The values with spin–orbit coupling rest on a further run, with no atom moved and the spins started along c. All the others leave it out. In our tests on six compounds, our DFT code and VASP differed by 0.01 eV per atom on average in the coupling's effect on the formation energy.", "The hull is built from a list of measured and predicted phases of these elements, in the same method. Most of those were relaxed by a learned potential and then loosely by DFT, which in a few left the potential's cell as it was.", "In our tests the cohesive energies of 22 transition metals missed by 0.4 eV per atom on average, and a compound carries its elements' errors in proportion.", "Without spin–orbit coupling, which lowers free atoms of Tl, Pb, Bi and Po, the cohesive energy is too high.", "The states at the Fermi level are averaged over about 0.1 eV.", "Our list of phases has no other structure of this formula, so none was compared."], "caution": "Some of these results are doubtful; see the notes after them.", "values": {"formation_energy_eV_per_atom": -0.955, "energy_above_hull_meV_per_atom": 0, "cohesive_energy_eV_per_atom": 5.23, "band_gap_eV": 0.0, "states_at_fermi_level_per_eV_per_atom": 0.76, "unenhanced_sommerfeld_coefficient_mJ_per_K2_per_mol_of_atoms": 1.8, "density_g_per_cm3": 7.41, "volume_Å3_per_atom": 28.36, "magnetic_order": "ferromagnetic", "kind_of_order_is_decided_in_this_method": false, "net_moment_μB_per_formula_unit": 1.13, "formation_energy_with_spin_orbit_eV_per_atom": -0.935, "band_gap_with_spin_orbit_eV": 0.0, "states_at_fermi_level_with_spin_orbit_per_eV_per_atom": 0.75, "dimensions_of_bonding": 3, "is_polar": false, "nearest_neighbours_Å": {"Y–C": 2.43, "La–C": 2.7, "Y–Bi": 3.33}, "neighbours": {"La": "1 C at 2.70 Å, 5 Bi (1 at 3.41 and 4 at 3.47 Å) and 4 Y at 3.63 Å", "Y": "2 C at 2.43 Å (180° apart), 4 Bi at 3.33 Å, 4 Y at 3.44 Å and 4 La at 3.63 Å", "C": "4 Y at 2.43 Å and 2 La at 2.70 Å [CY₄La₂ octahedron]", "Bi": "4 Y at 3.33 Å and 5 La (1 at 3.41 and 4 at 3.47 Å)"}, "lowest_mixture_of_other_formulas": [{"formula": "LaBi", "space_group": "Fm-3m", "share_of_atoms": 0.571, "formation_energy_eV_per_atom": -1.305, "structure_is_from": "the Materials Project"}, {"formula": "Y2C", "space_group": "R-3m", "share_of_atoms": 0.429, "formation_energy_eV_per_atom": -0.428, "structure_is_from": "the Materials Project"}], "energy_above_that_mixture_meV_per_atom": -26}, "structure": {"cell": {"a": 4.866, "c": 16.763}, "sites": [["La", "4e", 0, 0, 0.1609], ["Y", "4c", 0, 0.5, 0], ["C", "2a", 0, 0, 0], ["Bi", "4e", 0, 0, 0.3645]], "relaxed_in": "r²SCAN+rVV10", "before_relaxation": {"source": "a calculated one from the Alexandria database", "space_group": "I4/mmm", "cell": {"a": 4.9, "c": 16.849}, "sites": [["La", "4e", 0, 0, 0.1596], ["Y", "4c", 0, 0.5, 0], ["C", "2a", 0, 0, 0], ["Bi", "4e", 0, 0, 0.3636]]}}, "notes_on_the_results": {"notes": ["The formation energy is relative to double hcp La, hcp Y (ferromagnetic in r²SCAN+rVV10, unlike the real metal; the moments lower that metal by about 40 meV per Y atom), graphite and rhombohedral Bi.", "The relaxed crystal is itself among the listed phases, one from Alexandria.", "The magnetic order is undecided, since the lowest states are too close to rank with confidence. DFT often gives a metal weak moments that the real one lacks, so this one's may not be real."]}, "run_times": {"relaxation_and_ground_state": ["The learned potential PET-MAD, first guess at the structure, which DFT may not use (7 atoms): 13 s on 4 vCPUs (AMD EPYC).", "Our DFT code, r²SCAN+rVV10 single point, 9 runs (7 atoms): from 7 s (147 k-points, light settings) to 27 s (400 k-points, spin-polarised) on 4 vCPUs (AMD EPYC), summing to 2.1 min.", "Our DFT code, r²SCAN+rVV10 single point, 4 runs (14 atoms, spin-polarised, light settings): from 8 s (100 k-points) to 41 s (128 k-points) on 16 vCPUs (AMD EPYC), summing to 96 s.", "Our DFT code, r²SCAN+rVV10 relaxation, 2 runs (7 atoms, 243 k-points, 5 steps): 9 s and 18 s (spin-polarised) on 16 vCPUs (AMD EPYC).", "Our DFT code, r²SCAN+rVV10 single point with band energies (7 atoms, 400 k-points, bands at 127 k-points, spin-polarised): 19 s on 16 vCPUs (AMD EPYC).", "Our DFT code, r²SCAN+rVV10 single point with density of states (7 atoms, 147 k-points, 1,176-point k-mesh for the density of states, spin-polarised): 13 s on 16 vCPUs (AMD EPYC).", "Our DFT code, r²SCAN+rVV10+SOC single point with density of states (7 atoms, 147 k-points, 1,176-point k-mesh for the density of states): 29 s on 16 vCPUs (AMD EPYC).", "Together these used 59 vCPU-minutes."]}}